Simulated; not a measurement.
{"formula": "Y6BiSb3As2", "space_group": "C2/m", "property": "relaxed structure and formation energy", "method": {"name": "r²SCAN+rVV10", "program": "dft"}, "notes": ["A learned potential took the relaxation's first steps, and DFT finished it. No distortion of lower symmetry was looked for, except any that an order of spins or orbitals brings, so the crystal may be unstable against one.", "The values with spin–orbit coupling rest on a further run, with no atom moved. All the others leave it out.", "The hull is built from a list of measured and predicted phases of these elements, in the same method. Most of those were relaxed by a learned potential and then loosely by DFT, which in a few left the potential's cell as it was.", "In our tests the cohesive energies of 22 transition metals missed by 0.4 eV per atom on average, and a compound carries its elements' errors in proportion.", "Without spin–orbit coupling, which lowers free atoms of Tl, Pb, Bi and Po, the cohesive energy is too high.", "The states at the Fermi level are averaged over about 0.1 eV.", "A label such as Y1 counts that element's sites, in the structure's order.", "Our list of phases has no other structure of this formula, so none was compared."], "values": {"formation_energy_eV_per_atom": -1.474, "energy_above_hull_meV_per_atom": 29, "cohesive_energy_eV_per_atom": 5.07, "band_gap_eV": 0.0, "states_at_fermi_level_per_eV_per_atom": 0.12, "unenhanced_sommerfeld_coefficient_mJ_per_K2_per_mol_of_atoms": 0.28, "density_g_per_cm3": 6.2, "volume_Å3_per_atom": 28.05, "magnetic_order": "none", "formation_energy_with_spin_orbit_eV_per_atom": -1.473, "band_gap_with_spin_orbit_eV": 0.0, "states_at_fermi_level_with_spin_orbit_per_eV_per_atom": 0.13, "dimensions_of_bonding": 3, "is_polar": false, "nearest_neighbours_Å": {"Y–As": 2.93, "Y–Sb": 3.01, "Y–Bi": 3.07}, "neighbours": {"Y1": "2 As at 2.98 Å, 3 Sb (1 at 3.02 and 2 at 3.12 Å) and 1 Bi at 3.11 Å", "Y2": "3 As (1 at 2.93 and 2 at 2.96 Å) and 3 Sb (2 at 3.11 and 1 at 3.12 Å)", "Y3": "1 As at 2.95 Å, 3 Sb (2 at 3.01 and 1 at 3.10 Å) and 2 Bi at 3.07 Å", "Bi": "6 Y (4 at 3.07 and 2 at 3.11 Å) [octahedron, angles 86 to 94°]", "Sb1": "6 Y (4 at 3.01 and 2 at 3.12 Å) [octahedron, angles 87 to 93°]", "Sb2": "6 Y at 3.02 to 3.12 Å [octahedron, angles 86 to 93°]", "As": "6 Y at 2.93 to 2.98 Å [AsY₆ octahedron]"}, "lowest_mixture_of_other_formulas": [{"formula": "Y5BiSb4", "space_group": "R-3m", "share_of_atoms": 0.625, "formation_energy_eV_per_atom": -1.352, "structure_is_by_analogy": true}, {"formula": "YAs", "space_group": "Fm-3m", "share_of_atoms": 0.333, "formation_energy_eV_per_atom": -1.831, "structure_is_from": "the Materials Project"}, {"formula": "YBi", "space_group": "Fm-3m", "share_of_atoms": 0.042, "formation_energy_eV_per_atom": -1.141, "structure_is_from": "the Materials Project"}], "energy_above_that_mixture_meV_per_atom": 29}, "structure": {"cell": {"a": 18.724, "b": 4.284, "c": 8.622, "beta": 103.28}, "sites": [["Y", "4i", 0.1704, 0, 0.0975], ["Y", "4i", 0.1711, 0, 0.5749], ["Y", "4i", 0.4937, 0, 0.7425], ["Bi", "2a", 0, 0, 0], ["Sb", "2c", 0, 0, 0.5], ["Sb", "4i", 0.3362, 0, 0.1681], ["As", "4i", 0.3317, 0, 0.664]], "relaxed_in": "r²SCAN+rVV10", "before_relaxation": {"source": "a calculated one from the Alexandria database", "space_group": "C2/m", "cell": {"a": 18.805, "b": 4.303, "c": 8.661, "beta": 103.19}, "sites": [["Y", "4i", 0.1712, 0, 0.0984], ["Y", "4i", 0.1713, 0, 0.5745], ["Y", "4i", 0.4928, 0, 0.7413], ["Bi", "2a", 0, 0, 0], ["Sb", "2c", 0, 0, 0.5], ["Sb", "4i", 0.3369, 0, 0.1683], ["As", "4i", 0.3315, 0, 0.6643]]}}, "notes_on_the_results": {"notes": ["Through its 2 As, Y1 shares an edge with 1 Y, and corners with 8 Y (Y–As–Y 90 to 178°). Through its 3 As, Y2 shares edges with 3 Y, and corners with 9 Y (Y–As–Y 90 to 178°). Through its 1 As, Y3 shares corners with 5 Y (Y–As–Y 91 to 178°). That count leaves out Bi and Sb.", "The formation energy is relative to hcp Y (ferromagnetic in r²SCAN+rVV10, unlike the real metal; the moments lower that metal by about 40 meV per Y atom), rhombohedral Bi, rhombohedral Sb and grey As.", "No lower state came from starting with parallel spins."], "on_the_method": {"known_error": "On compounds with a large volume per atom in our tests, it missed measured formation enthalpies by 0.06 eV per atom and volumes by 1.7% on average. Its competing phases and elements may have used any of our builds. Put on one zero, their energies agreed within 0.13 meV per atom in nine of ten, but about one magnetic run in fifty ended in another state."}}, "run_times": {"relaxation_and_ground_state": ["The learned potential PET-MAD, first guess at the structure, which DFT may not use (12 atoms): 15 s on 4 vCPUs (Intel Xeon).", "r²SCAN+rVV10 single point (12 atoms, 36 k-points, spin-polarised): 16 s on 4 vCPUs (Intel Xeon).", "r²SCAN+rVV10 single point, 4 runs (12 atoms): from 7 s (96 k-points, light settings) to 15 s (288 k-points) on 16 vCPUs (AMD EPYC), summing to 38 s.", "r²SCAN+rVV10 relaxation (12 atoms, 135 k-points, 5 steps): 15 s on 16 vCPUs (AMD EPYC).", "r²SCAN+rVV10 single point with band energies (12 atoms, 162 k-points, bands at 204 k-points): 18 s on 16 vCPUs (AMD EPYC).", "r²SCAN+rVV10 single point with density of states (12 atoms, 64 k-points, 512-point k-mesh for the density of states): 36 s on 16 vCPUs (Intel Xeon).", "r²SCAN+rVV10+SOC single point with density of states (12 atoms, 64 k-points, 512-point k-mesh for the density of states): 3.0 min on 16 vCPUs (AMD EPYC).", "Together these used 79 vCPU-minutes."]}}